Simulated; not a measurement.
{"material": "amorphous SiO₂/largely crystalline HfO₂ with an oxide layer of 75% Po and 25% La", "family": "dipole layers between amorphous silica and largely crystalline hafnia", "design": {"dopant": "La", "codopant": "Po", "share": 75}, "added_cations_1e14_per_cm2": {"La": 1.81, "Po": 5.44}, "method": "Learned potentials made this structure. NEP89 quenched the two films, and PET-MAD relaxed them, and then, with every mass set to 25 u, melted the middle of the stack at 5000 K, held it at 3200 K for 4.5 ps, cooled it to 1400 K in 9 ps and then to 100 K, and relaxed it. r²SCAN at 500 eV (PAW, Γ point, dipole correction) then relaxed it for up to 12 steps, towards 0.12 eV/Å. Atoms tagged 0 stayed where the potentials put them, and those tagged 2 moved as one body. The undoped stacks' and crystalline oxides' values were calculated beforehand in the DFT code, with the same PAW files. A threshold shift is the vacuum step of a blank, which is the same stack with a layer of HfO₂, less this stack's.", "check_against_measurements": "This method missed its check: for six elements, differences between mean shifts were 0.32 V off, where 0.25 was allowed and predicting no change gives 0.44. That supports a large change's direction, and not its size. The other quantities are unchecked. No measured shift was compared for Po.", "limits": "There is no silicon channel, gate metal or fixed charge, and the layer was put at the interface by hand. The potentials have no explicit long-range electrostatics. PET-MAD's energies favour large dipoles more than r²SCAN's do, so it probably exaggerates differences between layers. The slab's free faces can set its gap. The melt's height is fixed by an assumed volume for each oxide, which the added thickness mostly repeats.", "note": "This is one small glass. Its step scatters from glass to glass by 0.6 to 1.2 V, depending on the layer, so only the mean of many is a prediction. A state's shares are as the DFT code divides it among the atoms, and another division would give other shares.", "zero_of_the_shifts": "The blank only adds HfO₂ to HfO₂, which should shift nothing, yet its vacuum step lies 0.26 ± 0.05 V from that of the stack with no layer, for an unknown cause. So the zero of these shifts is unsure by about that much, and those from the blank were mostly more negative than the measured ones.", "threshold_shift_of_all_cells_V": {"mean": -0.697, "standard_error": 0.066, "cells": 127, "mean_from_the_stack_with_no_layer": -0.438}, "r2SCAN": {"vacuum_step_hafnia_less_silica_eV": 0.194, "slab_gap_eV": 2.09, "highest_filled_state_shares": {"Si": 0.0, "O": 0.91, "Hf": 0.03, "La": 0.0, "Po": 0.05}, "lowest_empty_state_shares": {"Si": 0.08, "O": 0.48, "Hf": 0.0, "La": 0.0, "Po": 0.44}, "threshold_shift_V": -1.799, "largest_force_left_eV_per_angstrom": 0.43, "dopants": {"La": {"effective_coordination_number": 6.45, "oxygen_bond_angstrom": 2.409, "share_of_its_oxygens_on_Si": 0.17, "share_of_its_oxygens_on_Hf": 0.92}, "Po": {"effective_coordination_number": 3.91, "oxygen_bond_angstrom": 2.101, "share_of_its_oxygens_on_Si": 0.48, "share_of_its_oxygens_on_Hf": 0.43}}, "Si_O_Si_bridges": 40, "oxygens_on_one_Si": 17, "O_O_bonds": 0}, "structure_from_the_learned_potentials": {"cell_angstrom": [10.5, 10.5, 30.0], "elements": "Si Si O O Si O O Si O Si Si Si O O O O Si Si O O O O Si O O O O O Si O Si O O O O O Si O Si O Si O O O O O O O O O Si O Si Si Si Si O Si O O O O O Si Si O O O O O O Si O Hf O Hf O O O O O O O O O Hf O Hf Hf O O O O O O Hf Hf O Hf Hf O O O O O O Hf Hf O Hf Hf Hf O O Hf O Hf O O Hf O Hf O O Hf Hf O Hf O O O O O O Hf O O O O Hf O Hf O O O O La O Po Po Po O O O O O O Po O O Po Po O O O La O", "tags": "01100001000110100010110101011010010101101011100000010111000111101101010122212111112121121221121211112112222111212221222222221211222111221122111111111111111111111111111", "positions_angstrom": [[4.136, 7.156, 6.565], [6.744, 7.419, 14.647], [8.454, 3.991, 11.527], [8.192, 3.64, 8.883], [0.783, 10.255, 6.217], [3.46, 0.611, 9.249], [5.888, 6.121, 8.783], [2.278, 8.559, 12.761], [10.328, 5.417, 8.162], [1.398, 2.364, 6.71], [1.23, 7.497, 6.136], [6.037, 8.381, 11.718], [7.491, 8.795, 15.138], [1.045, 3.868, 6.286], [4.699, 2.358, 10.794], [9.166, 0.664, 9.082], [3.33, 0.616, 7.642], [4.938, 7.411, 9.18], [6.046, 7.739, 13.183], [4.761, 0.127, 7.102], [7.774, 0.86, 15.762], [4.012, 2.726, 13.84], [5.347, 4.935, 7.761], [7.677, 1.45, 11.461], [4.253, 4.158, 8.671], [6.899, 9.63, 17.586], [7.31, 9.97, 7.318], [1.288, 6.176, 10.082], [8.775, 7.351, 10.906], [4.71, 5.647, 6.446], [7.703, 4.529, 10.207], [0.608, 2.029, 8.091], [0.932, 1.259, 5.581], [1.039, 0.193, 9.908], [3.703, 7.352, 8.124], [2.811, 9.405, 11.345], [5.804, 9.42, 7.386], [6.134, 4.336, 10.503], [1.198, 4.566, 14.095], [8.168, 1.87, 6.936], [0.047, 1.364, 9.484], [9.794, 10.191, 6.813], [9.122, 2.526, 13.376], [0.092, 7.085, 16.94], [2.695, 7.105, 12.105], [0.265, 6.257, 5.693], [1.03, 7.616, 7.765], [5.348, 8.243, 6.318], [2.071, 10.156, 7.235], [5.714, 8.797, 8.89], [7.937, 3.423, 7.31], [5.103, 5.289, 18.994], [8.584, 0.428, 7.56], [2.472, 0.282, 10.632], [4.581, 3.927, 10.283], [2.156, 5.772, 11.404], [6.418, 3.913, 7.133], [10.377, 4.962, 6.599], [2.784, 7.264, 5.708], [5.576, 9.987, 11.729], [9.555, 7.0, 12.268], [8.102, 6.061, 10.195], [10.287, 5.226, 14.664], [0.256, 6.779, 8.93], [6.887, 10.068, 16.009], [7.566, 8.421, 11.131], [2.973, 2.084, 7.012], [9.746, 7.801, 9.668], [0.846, 8.879, 5.366], [1.297, 4.946, 12.503], [8.918, 4.305, 6.355], [8.937, 2.451, 11.813], [3.579, 0.251, 24.57], [10.199, 7.248, 23.107], [6.065, 1.999, 22.807], [0.688, 3.471, 19.196], [6.063, 5.498, 22.814], [2.315, 0.114, 20.284], [1.726, 7.626, 14.306], [7.467, 0.132, 20.482], [8.388, 3.676, 15.995], [4.718, 7.254, 21.003], [0.814, 8.997, 22.814], [7.332, 3.529, 20.125], [0.812, 5.5, 22.82], [9.651, 5.312, 16.9], [10.227, 9.264, 18.944], [2.286, 2.0, 24.199], [3.394, 8.894, 20.307], [8.828, 3.748, 24.575], [8.789, 2.004, 22.611], [6.388, 3.952, 13.841], [9.921, 0.334, 21.097], [3.542, 2.006, 22.615], [2.373, 7.002, 20.016], [10.199, 3.749, 23.104], [3.42, 1.986, 20.4], [10.002, 1.751, 18.949], [1.236, 0.205, 18.229], [8.634, 1.89, 20.441], [6.064, 8.998, 22.811], [9.965, 3.556, 20.874], [10.496, 0.563, 16.703], [3.54, 8.997, 22.618], [3.577, 3.748, 24.573], [8.786, 5.498, 22.618], [2.285, 5.498, 24.203], [3.738, 5.452, 20.533], [4.769, 9.145, 18.885], [0.706, 7.486, 18.852], [2.285, 8.997, 24.202], [8.947, 9.104, 20.509], [8.828, 0.251, 24.565], [8.826, 7.249, 24.577], [7.534, 8.997, 24.199], [10.093, 7.395, 20.866], [10.202, 0.249, 23.098], [6.387, 3.747, 24.624], [3.536, 5.498, 22.617], [7.536, 2.0, 24.195], [3.576, 7.248, 24.572], [4.952, 0.249, 23.1], [6.389, 0.251, 24.625], [1.136, 3.747, 24.631], [6.024, 0.257, 19.153], [7.534, 5.497, 24.202], [2.319, 3.978, 20.262], [9.09, 1.87, 16.953], [1.139, 0.25, 24.625], [1.136, 7.251, 24.634], [6.386, 7.249, 24.627], [7.581, 7.789, 19.833], [2.576, 0.227, 16.394], [7.542, 1.655, 18.383], [4.948, 3.748, 23.099], [8.788, 8.995, 22.616], [4.652, 3.664, 21.07], [0.03, 3.541, 17.242], [0.814, 2.001, 22.811], [4.949, 7.246, 23.101], [4.769, 0.318, 20.9], [8.242, 4.229, 14.132], [5.285, 10.21, 15.611], [2.417, 1.488, 11.725], [4.928, 2.023, 18.91], [7.919, 5.628, 17.887], [8.436, 5.607, 20.309], [3.336, 9.426, 13.77], [2.45, 1.504, 13.835], [3.548, 9.084, 15.839], [10.236, 7.872, 14.104], [10.49, 5.452, 18.894], [2.18, 8.85, 18.329], [5.587, 7.033, 15.708], [5.01, 7.484, 10.797], [10.188, 2.244, 10.791], [3.461, 4.799, 11.04], [6.084, 0.903, 10.376], [7.904, 6.294, 14.549], [2.101, 2.018, 18.744], [4.547, 4.588, 14.723], [6.176, 3.61, 18.239], [4.753, 3.853, 16.533], [2.424, 4.946, 15.034], [1.054, 2.925, 14.125], [6.147, 7.323, 18.119], [0.691, 9.164, 12.745]]}, "structure_after_r2SCAN": {"cell_angstrom": [10.5, 10.5, 30.0], "elements": "Si Si O O Si O O Si O Si Si Si O O O O Si Si O O O O Si O O O O O Si O Si O O O O O Si O Si O Si O O O O O O O O O Si O Si Si Si Si O Si O O O O O Si Si O O O O O O Si O Hf O Hf O O O O O O O O O Hf O Hf Hf O O O O O O Hf Hf O Hf Hf O O O O O O Hf Hf O Hf Hf Hf O O Hf O Hf O O Hf O Hf O O Hf Hf O Hf O O O O O O Hf O O O O Hf O Hf O O O O La O Po Po Po O O O O O O Po O O Po Po O O O La O", "tags": "01100001000110100010110101011010010101101011100000010111000111101101010122212111112121121221121211112112222111212221222222221211222111221122111111111111111111111111111", "positions_angstrom": [[4.136, 7.156, 6.565], [6.682, 7.068, 14.47], [8.436, 3.733, 11.518], [8.192, 3.64, 8.883], [0.783, 10.255, 6.217], [3.46, 0.611, 9.249], [5.888, 6.121, 8.783], [2.282, 8.522, 12.665], [10.328, 5.417, 8.162], [1.398, 2.364, 6.71], [1.23, 7.497, 6.136], [5.993, 8.301, 11.681], [7.53, 8.403, 14.87], [1.045, 3.868, 6.286], [4.751, 2.345, 10.774], [9.166, 0.664, 9.082], [3.33, 0.616, 7.642], [4.938, 7.411, 9.18], [6.054, 7.422, 13.002], [4.761, 0.127, 7.102], [7.881, 0.436, 15.169], [3.807, 2.478, 13.654], [5.347, 4.935, 7.761], [7.655, 1.252, 11.179], [4.253, 4.158, 8.671], [7.084, 9.355, 17.231], [7.31, 9.97, 7.318], [1.37, 6.192, 9.985], [8.799, 7.418, 11.031], [4.71, 5.647, 6.446], [7.742, 4.48, 10.249], [0.608, 2.029, 8.091], [0.932, 1.259, 5.581], [1.03, 0.039, 9.752], [3.703, 7.352, 8.124], [2.791, 9.144, 11.101], [5.804, 9.42, 7.386], [6.162, 4.346, 10.449], [0.925, 4.226, 13.733], [8.168, 1.87, 6.936], [0.083, 1.28, 9.46], [9.794, 10.191, 6.813], [8.86, 2.104, 13.318], [-0.329, 7.065, 16.133], [2.575, 6.964, 12.191], [0.265, 6.257, 5.693], [1.03, 7.616, 7.765], [5.348, 8.243, 6.318], [2.071, 10.156, 7.235], [5.714, 8.797, 8.89], [7.937, 3.423, 7.31], [5.022, 5.096, 18.318], [8.584, 0.428, 7.56], [2.438, 0.082, 10.532], [4.613, 3.906, 10.281], [2.124, 5.692, 11.335], [6.418, 3.913, 7.133], [10.377, 4.962, 6.599], [2.784, 7.264, 5.708], [5.53, 9.907, 11.77], [9.532, 7.449, 12.462], [8.23, 5.975, 10.49], [9.93, 4.708, 14.158], [0.256, 6.779, 8.93], [6.966, 9.742, 15.648], [7.481, 8.398, 11.013], [2.973, 2.084, 7.012], [9.74, 7.751, 9.716], [0.846, 8.879, 5.366], [1.152, 4.728, 12.179], [8.918, 4.305, 6.355], [8.902, 2.162, 11.74], [3.645, 0.078, 23.851], [10.264, 7.075, 22.387], [6.131, 1.826, 22.087], [0.686, 3.305, 18.368], [6.128, 5.325, 22.094], [2.274, -0.114, 19.478], [1.593, 7.786, 14.278], [7.474, -0.017, 19.84], [7.959, 3.349, 15.645], [4.764, 7.108, 20.234], [0.879, 8.824, 22.095], [7.398, 3.316, 19.49], [0.877, 5.326, 22.1], [9.377, 5.185, 16.179], [10.169, 9.09, 18.205], [2.352, 1.826, 23.479], [3.43, 8.785, 19.748], [8.893, 3.574, 23.856], [8.854, 1.831, 21.891], [6.057, 3.919, 13.35], [9.972, 0.149, 20.367], [3.607, 1.833, 21.895], [2.396, 6.959, 19.258], [10.264, 3.576, 22.384], [3.435, 1.892, 19.658], [10.045, 1.49, 18.158], [1.209, 0.036, 17.545], [8.688, 1.697, 19.73], [6.129, 8.825, 22.092], [10.064, 3.345, 20.086], [10.542, 0.253, 15.85], [3.605, 8.824, 21.898], [3.642, 3.575, 23.853], [8.851, 5.324, 21.899], [2.35, 5.324, 23.484], [3.696, 5.294, 19.819], [4.603, 9.085, 18.1], [0.664, 7.331, 18.139], [2.35, 8.824, 23.482], [8.945, 8.942, 19.816], [8.893, 0.078, 23.846], [8.892, 7.075, 23.857], [7.6, 8.824, 23.48], [10.197, 7.254, 20.104], [10.268, 0.076, 22.378], [6.452, 3.574, 23.905], [3.602, 5.324, 21.897], [7.601, 1.826, 23.476], [3.642, 7.074, 23.852], [5.017, 0.076, 22.381], [6.454, 0.077, 23.905], [1.202, 3.574, 23.911], [6.015, 0.131, 18.507], [7.599, 5.324, 23.482], [2.296, 3.886, 19.458], [9.08, 1.618, 16.253], [1.204, 0.076, 23.905], [1.202, 7.077, 23.915], [6.451, 7.076, 23.908], [7.592, 7.507, 19.432], [2.741, 0.164, 15.98], [7.534, 1.468, 17.693], [5.014, 3.575, 22.38], [8.854, 8.822, 21.897], [4.62, 3.5, 20.341], [-0.173, 3.364, 16.501], [0.88, 1.827, 22.092], [5.014, 7.073, 22.381], [4.749, 0.088, 20.21], [7.922, 3.912, 13.768], [5.398, 10.025, 15.38], [2.484, 1.255, 11.61], [4.907, 1.823, 18.251], [7.744, 5.382, 17.363], [8.561, 5.363, 19.643], [3.489, 9.262, 13.547], [2.284, 1.181, 13.686], [3.626, 8.908, 15.64], [10.247, 8.54, 14.282], [10.513, 5.34, 18.038], [1.978, 8.612, 17.302], [5.464, 6.827, 15.474], [4.919, 7.456, 10.772], [10.246, 2.068, 10.83], [3.5, 4.78, 11.048], [5.935, 0.769, 10.358], [7.772, 5.88, 14.473], [2.088, 1.881, 18.026], [4.216, 4.372, 14.27], [6.228, 3.479, 17.564], [4.729, 3.679, 16.022], [2.064, 4.712, 14.745], [0.872, 2.596, 13.664], [6.039, 7.146, 17.859], [0.905, 9.53, 12.733]]}, "run_times": ["melt and quench of 2 cells with the learned potential PET-MAD, 64 runs (167 atoms): 2,121 to 5,614 s each on 4 vCPUs (AMD EPYC, Intel Xeon).", "r²SCAN relaxation, 128 runs (167 atoms): 525 to 2,650 s each on 16 vCPUs (AMD EPYC, Intel Xeon).", "HSE06 single point, 4 runs (167 atoms): 605 to 1,013 s each on 16 vCPUs (AMD EPYC)."]}